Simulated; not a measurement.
{"fragment": "H", "formula": "H", "covered_by": "I*, 5 in the cell, or 4.9 a nm²", "face": "Ru(0001)", "about": "Part of a network of reactions for the thermal atomic layer deposition of Ru on itself. The slab was cut from the crystal at rev-vdW-DF2's lattice (a = 2.711, c = 4.276 Å), and is 6.4 Å thick, with its lowest 50% of atoms held. In rev-vdW-DF2's tests of this slab with Cl, CO and an adatom, a finer k-mesh than the energies' moved an energy of adsorption by up to 0.01 eV (0.5%), a wider cell (where the site was the same) by 0.01 eV (0.6%), and more held layers by 0.07 eV (3.3%), where the percentages are of those energies' mean size.", "method": "Plane-wave PAW DFT in our DFT code. rev-vdW-DF2 made the structures and vibrations, from starts that learned potentials proposed, and r²SCAN+rVV10, optB88-vdW and RPBE are single points on those structures. optB88-vdW is close kin to rev-vdW-DF2, so their agreement shows little. RPBE has no dispersion, so it binds large fragments too weakly, to the slab and to each other. A star marks what is adsorbed. Energies are electronic, with no zero-point energy unless they say so. PET-MAD ran with D3 dispersion. The slab is Ru64, with its lowest 32 atoms held, in a cell of 1.02 nm² by 22.5 Å, with a dipole correction. Its k-mesh is 2×2 shifted for structures and 3×3 shifted for energies, which are extrapolated from a Gaussian smearing of 0.2 eV. Each energy had a search for lower electronic states. rev-vdW-DF2's also tested for a magnet, and the other methods have spin only where it found one. In a bond or a structure the slab's atoms are marked (s) and the layer's (l), and z is from the slab's highest atom under the layer alone. Atoms count as bonded within 1.22 times the sum of their covalent radii plus 0.1 Å, and hollows of different stacking aren't told apart. Wavenumbers are with the slab held still, so by the reduced mass the stretch of a bond to one of its atoms is too low, by up to about half where that atom is much the lighter. The layer is held still too, so the stretch of a heavy atom's bond to one of its light atoms can be several times too low. The layer's copies are spectators, and whatever the equation names is added to them. Every structure has that same count, which stay whole on the slab but are arranged anew, and its energy is taken against the layer alone, as its own search arranged it, which needn't be the lowest way. What is added can squeeze the spectators into the rest of a small cell, which can cost more than on a wide face at this coverage. Only a metal atom that is added, bare or in a complex, may bond to spectators, and not if one of its ligands is their like. Any other bond to one counts as another species, and so as another step. Whether such a layer would form, or last at a process's temperature, isn't tested here.", "the_layer_alone_in_rev-vdW-DF2": {"copies_by_their_bonds": {"I to 3 Ru": 4, "I to 2 Ru": 1}}, "known_errors": ["Against 9 binding energies of H, O and small molecules on Ru, Rh and Ir, derived from measurements, the mean absolute error was 0.33 eV (29% of the mean size) in rev-vdW-DF2, 0.49 (43%) in r²SCAN+rVV10, 0.33 (29%) in optB88-vdW and 0.29 (25%) in RPBE. In rev-vdW-DF2, all of them were too strong. RPBE's error is mostly that of NH₃ and two alkanes, which it binds too weakly or not at all. In rev-vdW-DF2, 7 differences between them of over 0.2 eV (0.61 on average) were 25% off, and 100% had the right sign. So rev-vdW-DF2 missed our pass mark (0.2 eV and 25%, with differences under 50% off and 85% right in sign). Trends between faces are barely tested. No measured case had a halogen, a precursor or a large ligand, or was on Mo or a compound.", "That check is of clean faces. Among spectators only two values were checked, water's binding among O on Ru and CO's barrier to burning among O on Rh (with 0.44 of a layer, against the measured 0.5), and the mean absolute error was 0.18 eV (20% of the mean size) in rev-vdW-DF2, 0.33 (37%) in r²SCAN+rVV10, 0.18 (21%) in optB88-vdW and 0.27 (30%) in RPBE. These are too few for a pass.", "A lower arrangement may exist. A fragment that is no step's reactant has seldom had such a start.", "Of 161 random states and tops on covered faces, a search twice as long from another seed found one lower by over 0.1 eV for 29 (18%), by 1.12 eV at most, and only a higher one for 25. It found one for 1 of the 2 that had none.", "In 14 random cases with no spin in the narrower cells, VASP's r²SCAN+rVV10 gave the saddles' heights over their two ends within 0.008 eV of this program's on average (1.0% of their mean size), and 0.04 eV at worst."], "search": "The learned potential PET-MAD relaxed 72 starts, and then 32 changes to the lowest. Some were set aside, as it bonded to a spectator (10 starts). Another learned potential relaxed the lowest again. DFT relaxed 5 of the proposed structures.", "reaction": "0.5 H2(g) → H*", "its_energy_eV": {"covered": {"rev-vdW-DF2": -0.36, "r²SCAN+rVV10": -0.43, "optB88-vdW": -0.3, "RPBE": -0.18, "range": "0.25 eV, 79% of their mean size (0.13 eV without RPBE)", "signs": "agree"}, "clean": {"rev-vdW-DF2": -0.62, "r²SCAN+rVV10": -0.73, "optB88-vdW": -0.56, "RPBE": -0.47}}, "rise_from_the_clean_face_eV": {"rev-vdW-DF2": 0.26, "r²SCAN+rVV10": 0.29, "optB88-vdW": 0.26, "RPBE": 0.29, "range": "0.03 eV, 11% of their mean size (0.03 eV without RPBE)", "signs": "agree"}, "in_rev-vdW-DF2": {"bonded": "H to 3 Ru", "bonded_on_the_clean_face": "H to 3 Ru", "bonds_to_the_slab_Å": {"H1–Ru(s)": [1.81, 1.92, 1.92]}, "bader_charge_e": -0.23, "work_function_eV": {"the_layer_alone": 4.36, "with_it": 4.37}, "wavenumbers_cm-1": "607 789 1220", "to_the_nearest_spectators_Å": ["H1–I(l) 3.13", "H1–I(l) 3.48", "H1–I(l) 4.26"], "structure_Å": "H1 0.00 0.00 1.03; Ru(s) 1.29 -0.74 -0.01; Ru(s) -0.09 1.65 0.05; Ru(s) -1.45 -0.74 0.01; I(l) -1.55 2.42 2.27; I(l) -2.88 -1.53 2.24; I(l) 3.97 0.97 2.24"}, "run_times": ["a search for a fragment's layers with the learned potential PET-MAD (74 atoms): 681 s on 16 vCPUs (AMD EPYC).", "anneals by molecular dynamics, and relaxations with a learned potential, and not DFT (69 atoms): 105 s on one shared H100.", "relaxations with a learned potential, and not DFT, 2 runs (69 to 70 atoms): 1 s each on one shared H100.", "rev-vdW-DF2 relaxation of a slab in our DFT code, 9 runs (69 to 70 atoms): 34 to 352 s each on 16 vCPUs (AMD EPYC, Intel Xeon).", "rev-vdW-DF2 single point on a slab in our DFT code, with a search for lower electronic states, 3 runs (69 to 70 atoms): 64 to 382 s each on 16 vCPUs (AMD EPYC, Intel Xeon).", "a search for a fragment's poses with the learned potential PET-MAD (65 atoms): 41 s on 16 vCPUs (AMD EPYC).", "a search for a fragment's poses among spectators with the learned potential PET-MAD (70 atoms): 137 s on 16 vCPUs (Intel Xeon).", "r²SCAN+rVV10 single point on a slab in our DFT code, with a search for lower electronic states, 2 runs (69 to 70 atoms): 120 to 156 s each on 16 vCPUs (AMD EPYC).", "optB88-vdW single point on a slab in our DFT code, with a search for lower electronic states, 2 runs (69 to 70 atoms): 42 to 44 s each on 16 vCPUs (AMD EPYC).", "RPBE single point on a slab in our DFT code, with a search for lower electronic states, 2 runs (69 to 70 atoms): 47 to 68 s each on 16 vCPUs (AMD EPYC, Intel Xeon).", "rev-vdW-DF2 force constants of an adsorbate by finite differences in our DFT code (70 atoms): 78 s on 16 vCPUs (AMD EPYC)."]}